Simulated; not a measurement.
{"formula": "Nd2Pd3Ge5", "space_group": "Ibam", "property": "optical response and colour of a metal", "method": {"name": "r²SCAN", "program": "our DFT code", "known_error": "In our tests on 21 metals, its reflectance near 633 nm missed the measured one by 4 percentage points in the median, but by 19 to 28 in copper, TiN and AuAl₂, and in an earlier test by 38 in VN."}, "notes": ["The spectrum is that of independent particles, without local fields or spin–orbit coupling. The free electrons' damping isn't calculated, but taken as 0.1 eV. The transitions between bands are smeared by 0.1 eV, and their lifetimes, which would smooth peaks and dips, are left out.", "A reflectance is a flat surface's at normal incidence, and the colour is that of its mirror reflection in daylight. They and ε are means over polarisations. The film is free-standing and has that mean ε, and the sunlight is AM1.5G. The sphere is far smaller than the wavelength, and a value for a range is a mean over photon energy.", "The 4f electrons of Nd are held in the core, so every transition from or to them is missing.", "The lowest plasmon is taken as the first energy at which ε₁ rises through zero with an ε₂ under 2, or under 5 if that zero is sharp. The strongest peak of energy loss can lie far higher. Over 8 eV ε₁ often grazes zero, so the plasmon can be many eV wide, and another zero could have counted. Its energy hasn't been tested against measurement.", "The remaining notes are on the crystal's structure and ground state.", "Nd is calculated as trivalent, with its 4f electrons held in the core, so their moment and levels are left out. Its PAW file is pslibrary's, regenerated with an added f projector that was set by agreement with VASP."], "structure": {"cell": {"a": 10.181, "b": 12.064, "c": 6.205}, "sites": [["Nd", "8j", 0.2324, 0.3704, 0], ["Pd", "4a", 0, 0, 0.25], ["Pd", "8j", 0.1084, 0.6399, 0], ["Ge", "4b", 0.5, 0, 0.25], ["Ge", "8g", 0, 0.2251, 0.25], ["Ge", "8j", 0.155, 0.1068, 0]], "relaxed_in": "r²SCAN", "starting_structure": "a calculated one from the Open Quantum Materials Database"}, "values": {"unscreened_plasma_energy_of_free_electrons_eV": 3.26, "least_unscreened_plasma_energy_over_polarisations_eV": 2.5, "polarisation_of_plasmon_and_onset": "along c", "lowest_plasmon_eV": 15.3, "interband_onset_eV": null, "reflectance_percent": {"450 nm": 50, "550 nm": 52, "633 nm": 54, "650 nm": 55}, "permittivity_at_633_nm": {"ε1": -1.2, "ε2": 19}, "interband_ε2": {"0.5 eV": 88, "0.75 eV": 56, "1 eV": 36, "1.25 eV": 27, "1.5 eV": 24, "2 eV": 19, "3 eV": 13, "5 eV": 8.1}, "plasmonic_quality_−ε1/ε2_at_633_nm": 0.06, "colour_CIELAB": {"L*": 78, "a*": 1, "b*": 3, "C*": 3}, "sunlight_absorbed_by_an_opaque_piece_percent": 41, "daylight_through_a_10_nm_film_percent": 25, "width_of_hyperbolic_range_eV": 0.0, "absorption_of_a_small_sphere_in_water_um2_per_um3": {"400 to 700 nm": 16, "700 to 1350 nm": 5.5}, "mean_interband_ε2_from_800_to_2500_nm": 42}, "ground_state": {"method": "r²SCAN", "program": "our DFT code", "energy_above_hull_meV_per_atom": 0, "magnetic_order_without_4f_moments": "none"}, "notes_on_the_results": {"notes": ["The free electrons' plasma energy is 3.26 eV (2.5 along a, 3.5 along b and 3.7 along c). The plasmon is given for light polarised along c, where the crystal conducts best. That polarisation's ε₁ first rises through zero at 5.19 eV, but with an ε₂ of 7.7 that is too damped to count as a plasmon. The lowest zero that is sharp, or has little loss, is the plasmon at 15.30 eV.", "For light polarised along c, the ε₂ of the transitions between bands is already over 1 at 0.3 eV, the lowest energy that is looked at, so no onset is given. A clear window, in which it stays under 1 just above the plasmon, is looked for only where the plasmon lies under 5 eV.", "At 633 nm, depending on the polarisation, it reflects 54% along a, 54% along b and 56% along c, a contrast of 2 points.", "The absorption of a small sphere of it in water has no strong, clear peak between 0.5 and 5 eV, but rises to 59 μm² per μm³ by 5 eV. The sphere's plasmon needs ε₁ near −3.5 and a small ε₂.", "From 3.64 eV to 4.24 eV, ε₁ is negative for one polarisation and positive for another, and that is the widest of several such stretches. But to count as hyperbolic it has to be larger in size than ε₂ in both, and no such range is 0.05 eV wide. Within that stretch it comes nearest at 3.84 eV, where ε is 0.21 + 11i along a, 0.50 + 11i along b and −1.8 + 9.3i along c."]}, "run_times": {"this_property": ["Our DFT code, r²SCAN single point with independent-particle optics (20 atoms, 192 k-points, 96-point k-mesh for the optics, 307 bands, k·p interpolation between the k-points): 1.8 min on 16 vCPUs (AMD EPYC)."]}}